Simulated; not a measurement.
{"formula": "ZnAs2", "space_group": "P2_1/c", "property": "point defect", "of": {"defect": "O on As's site", "site": ["As", "4e", 0.067, 0.7442, 0.8924]}, "method": {"name": "HSE06 supercell at one k-point, with the atoms held where r²SCAN left them after a search in PBEsol, and corrected for its size", "program": "VASP 6.6.1, with our DFT code for the band gap and the permittivities, and pydefect 0.10.1 for the correction", "known_error": "Twenty donors' levels were 0.13 eV from measured ones on average, but the eight deeper than 0.1 eV were 0.3 off and the worst 1.2."}, "notes": ["Only the nearest neighbours are listed, so longer bonds may be left out."], "caution": "Some of these results are doubtful; see the notes after them.", "structure": {"cell": {"a": 9.274, "b": 7.69, "c": 8.015, "beta": 102.48}, "sites": [["Zn", "4e", 0.0817, 0.2493, 0.3946], ["Zn", "4e", 0.3888, 0.6002, 0.2232], ["As", "4e", 0.067, 0.7442, 0.8924], ["As", "4e", 0.2377, 0.5127, 0.4329], ["As", "4e", 0.2434, 0.5082, 0.9364], ["As", "4e", 0.3852, 0.5759, 0.7194]], "relaxed_in": "r²SCAN", "starting_structure": "a measured one from the Crystallography Open Database"}, "values": {"host_band_gap_eV": 0.91, "stable_charges": [1, 0, -1], "transition_levels": [{"charges": "+1/0", "above_valence_band_eV": 0.21, "below_conduction_band_eV": 0.7}, {"charges": "0/-1", "above_valence_band_eV": 0.4, "below_conduction_band_eV": 0.51}]}, "ground_state": {"method": "r²SCAN", "program": "our DFT code", "energy_above_hull_meV_per_atom": 0, "magnetic_order": "none"}, "notes_on_the_results": {"notes": ["Charges from +1 to −1 were calculated, in a supercell of 48 atoms whose images lie 10.9 Å apart. There, at one mean-value k-point, away from Γ, VASP relaxed 13 defect structures with PBEsol, and then, with r²SCAN, the best at each charge that the defect held. A relaxation stops, often at its first step in the second functional, once it is predicted to gain under 4 meV more in the first or 8 meV in the second, and that gain is counted. One that runs out of steps may have up to 50 meV left. The size correction (after Kumagai and Oba) uses a static permittivity of 11.2 to 12.5 by axis, from our DFT code's perturbation theory with r²SCAN. That functional gives this crystal a direct gap of only 0.52 eV, so the permittivity is a rough one, from a coarse k-mesh that avoids the points of high symmetry. Of three sites it is on the one that is lowest at a charge of +1, by 0.20 and 0.26 eV in PBEsol. Its other charges were started only there, and on another site its levels may differ. Of the four sites that As has, only three were calculated.", "VASP then ran HSE06 on three of the defect's structures and on the perfect cell, with the atoms held. Those are the states that were stable in r²SCAN or might become so, and the hybrid hasn't tested any other charge. The valence-band top is the perfect cell's highest level, moved by r²SCAN's step from its k-point to the true top, and the gap of 0.9 eV is HSE06's by our DFT code.", "As the Fermi level rises through the gap, the defect's charge goes from +1 to 0, then −1. (+1/0) lies 0.21 eV above the valence-band top and 0.70 eV below the conduction-band bottom. (0/−1) lies 0.40 eV above the valence-band top and 0.51 eV below the conduction-band bottom.", "Counting from the valence-band top, the study from r²SCAN's energies, in the same gap, has (+1/0) at 0.04 eV; (0/−1) at 0.35 eV.", "At a charge of +1, it has 2 As at 2.02 Å and 2 Zn at 2.28 Å, where As had 2 Zn at 2.41 Å and 2 As at 2.42 Å, and lies 0.3 Å off the site. At a charge of 0, with one unpaired electron and 64% of the atoms' spin on one As, it has 1 As at 1.87 Å and 2 Zn at 2.03 Å, where As had 2 Zn at 2.41 Å and 2 As at 2.42 Å, and lies 0.5 Å off the site. At a charge of −1, it has 1 As at 1.86 Å and 2 Zn at 2.00 Å, where As had 2 Zn at 2.41 Å and 2 As at 2.42 Å, and lies 0.9 Å off the site, and one Zn atom has moved 1.3 Å towards the defect's site.", "The charge 0 is stable by only 0.10 eV, which is within this method's error, so it may not be stable at all.", "The remaining notes are on the crystal's structure and ground state.", "At its size, the gap in r²SCAN is typically 20 to 40% too narrow, by our tests, and can be under half the real one."]}, "run_times": {"this_property": ["Our DFT code, r²SCAN single point (24 atoms, 3×3×3 k-mesh): 22 s on 4 vCPUs (AMD EPYC).", "Our DFT code, HSE06 single point with band energies (24 atoms, 30 k-points, bands at 2 k-points): 3.9 min on 32 vCPUs (AMD EPYC).", "Our DFT code, r²SCAN single point with band energies (24 atoms, 36 k-points, bands at 4 k-points): 10 s on 16 vCPUs (AMD EPYC).", "Our DFT code, r²SCAN DFPT permittivity and Born charges with their ground state (24 atoms, 18 k-points): 9.9 min on 16 vCPUs (AMD EPYC).", "Our DFT code, r²SCAN DFPT Γ-point phonons with their ground state (24 atoms, 18 k-points): 60 min on 16 vCPUs (AMD EPYC).", "pydefect, finite-size charge corrections, 14 runs: 2 to 3 s each on 4 vCPUs (AMD EPYC), summing to 31 s.", "Its runs, timed or not, include those on the perfect crystal, and the semilocal search for the defect's structures."]}}